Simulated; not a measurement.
{"formula": "ErCu4Ag", "space_group": "F-43m", "property": "shifts of the vibrations at Γ with pressure", "method": {"name": "harmonic modes at Γ, from force constants by perturbation theory in r²SCAN, in cells with 2% less and more volume, with the shape and atoms relaxed", "program": "Our DFT code, with our own scripts for the modes and their slopes", "known_error": "In our only test on a metal, Sb, the slope was nearly twice the measured one, while in 14 insulators without moments, half of 62 measured slopes, all under 10 cm⁻¹ per GPa, were met within 0.4."}, "notes": ["A Grüneisen parameter is −d ln ν/d ln V, and a slope is that times the frequency over the bulk modulus, both at zero pressure and 0 K.", "In our tests, two codes' Grüneisen parameters differed by up to 0.15 for lines above 170 cm⁻¹, and mostly by up to 0.4 for those from 90 to 150, and none under 90 was compared. For a line near 90 cm⁻¹ that pressure softens fast, they were −5.9 and −4.4.", "In our tests on 20 non-magnetic metals in r²SCAN, 1.5 times the k-points along each axis changed the highest line's Grüneisen parameter by 3% or less in 18, and by 10 and 14% in the other two.", "The k-points can move a metal's low modes far: in our tests a denser mesh raised one by half in one metal, and made a large imaginary one real in another.", "Our tests of these vibrations against measurement had no crystal with a partly filled 4f shell in the core.", "The remaining notes are on the crystal's structure and ground state.", "Er is calculated as trivalent, with its 4f electrons held in the core, so their moment and levels are left out. Its PAW file is pslibrary's, regenerated with an added f projector that was set by agreement with VASP."], "caution": "Some of these results are doubtful; see the notes after them.", "structure": {"cell": {"a": 7.041}, "sites": [["Er", "4a", 0, 0, 0], ["Cu", "16e", 0.6241, 0.6241, 0.6241], ["Ag", "4c", 0.25, 0.25, 0.25]], "relaxed_in": "r²SCAN", "starting_structure": "a calculated one from the Materials Project"}, "values": {"highest_mode_slope_cm-1_per_GPa": 5.3, "highest_mode_gruneisen_parameter": 2.27, "least_gruneisen_parameter_of_modes_from_50_cm-1": 1.0, "modes": [{"frequency_cm-1": 111, "symmetry": "T2", "allowed_in": "Raman and infrared", "gruneisen_parameter": 2.4, "slope_cm-1_per_GPa": 2.1, "kinetic_energy_and_motion": "Ag 60%, Cu 39%"}, {"frequency_cm-1": 123, "symmetry": "T2", "allowed_in": "Raman and infrared", "gruneisen_parameter": 1.9, "slope_cm-1_per_GPa": 1.8, "kinetic_energy_and_motion": "Er 63%, Ag 19%, Cu 18%"}, {"frequency_cm-1": 123, "symmetry": "T1", "allowed_in": "neither Raman nor infrared", "gruneisen_parameter": 1.0, "slope_cm-1_per_GPa": 1.0, "kinetic_energy_and_motion": "Cu 100%"}, {"frequency_cm-1": 168, "symmetry": "E", "allowed_in": "Raman", "gruneisen_parameter": 2.3, "slope_cm-1_per_GPa": 3.1, "kinetic_energy_and_motion": "Cu 100%"}, {"frequency_cm-1": 210, "symmetry": "T2", "allowed_in": "Raman and infrared", "gruneisen_parameter": 2.28, "slope_cm-1_per_GPa": 3.9, "kinetic_energy_and_motion": "Cu 95%"}, {"frequency_cm-1": 288, "symmetry": "A1", "allowed_in": "Raman", "gruneisen_parameter": 2.27, "slope_cm-1_per_GPa": 5.3, "kinetic_energy_and_motion": "Cu 100%"}], "bulk_modulus_GPa": 124}, "ground_state": {"method": "r²SCAN", "program": "our DFT code", "energy_above_hull_meV_per_atom": 0, "magnetic_order_without_4f_moments": "none"}, "notes_on_the_results": {"notes": ["If it's really a metal, free electrons largely hide the infrared lines.", "A separate calculation of its harmonic spectrum, by frozen waves, found no imaginary mode at its own wavevectors."]}, "run_times": {"this_property": ["Our DFT code, r²SCAN relaxation in a fixed cell, 3 runs (6 atoms, 1,024 k-points): from 15 s (1 step) to 22 s (3 steps) on 4 vCPUs (Intel Xeon), summing to 58 s.", "Our DFT code, r²SCAN DFPT Γ-point phonons with their ground state, 3 runs (6 atoms, 1,024 k-points): 2.5 to 6.2 min each on 16 vCPUs, summing to 11 min.", "Together these used 3.1 vCPU-hours."]}}